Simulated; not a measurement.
{"material": "amorphous SiO₂/largely crystalline HfO₂ with an oxide layer of 75% Be and 25% Ca", "family": "dipole layers between amorphous silica and largely crystalline hafnia", "design": {"dopant": "Be", "codopant": "Ca", "share": 25}, "added_cations_1e14_per_cm2": {"Be": 5.44, "Ca": 1.81}, "method": "Learned potentials made this structure. NEP89 quenched the two films, and PET-MAD relaxed them, and then, with every mass set to 25 u, melted the middle of the stack at 5000 K, held it at 3200 K for 4.5 ps, cooled it to 1400 K in 9 ps and then to 100 K, and relaxed it. r²SCAN at 500 eV (PAW, Γ point, dipole correction) then relaxed it for up to 12 steps, towards 0.12 eV/Å. Atoms tagged 0 stayed where the potentials put them, and those tagged 2 moved as one body. The undoped stacks' and crystalline oxides' values were calculated beforehand in the DFT code, with the same PAW files. A threshold shift is the vacuum step of a blank, which is the same stack with a layer of HfO₂, less this stack's.", "check_against_measurements": "This method missed its check: for six elements, differences between mean shifts were 0.32 V off, where 0.25 was allowed and predicting no change gives 0.44. That supports a large change's direction, and not its size. The other quantities are unchecked. No measured shift was compared for Be. No measured shift was compared for Ca.", "limits": "There is no silicon channel, gate metal or fixed charge, and the layer was put at the interface by hand. The potentials have no explicit long-range electrostatics. PET-MAD's energies favour large dipoles more than r²SCAN's do, so it probably exaggerates differences between layers. The slab's free faces can set its gap. The melt's height is fixed by an assumed volume for each oxide, which the added thickness mostly repeats.", "note": "This is one small glass. Its step scatters from glass to glass by 0.6 to 1.2 V, depending on the layer, so only the mean of many is a prediction. A state's shares are as the DFT code divides it among the atoms, and another division would give other shares.", "zero_of_the_shifts": "The blank only adds HfO₂ to HfO₂, which should shift nothing, yet its vacuum step lies 0.26 ± 0.05 V from that of the stack with no layer, for an unknown cause. So the zero of these shifts is unsure by about that much, and those from the blank were mostly more negative than the measured ones. This layer's mean shift is negative from the blank and positive from the stack with no layer, so the calculation doesn't show which way it moves a threshold.", "threshold_shift_of_all_cells_V": {"mean": -0.222, "standard_error": 0.069, "cells": 128, "mean_from_the_stack_with_no_layer": 0.042}, "r2SCAN": {"vacuum_step_hafnia_less_silica_eV": -1.542, "slab_gap_eV": 4.214, "highest_filled_state_shares": {"O": 0.96, "Si": 0.0, "Hf": 0.04, "Be": 0.0, "Ca": 0.0}, "lowest_empty_state_shares": {"O": 0.43, "Si": 0.01, "Hf": 0.52, "Be": 0.01, "Ca": 0.03}, "threshold_shift_V": 0.536, "largest_force_left_eV_per_angstrom": 0.109, "dopants": {"Be": {"effective_coordination_number": 3.31, "oxygen_bond_angstrom": 1.584, "share_of_its_oxygens_on_Si": 0.24, "share_of_its_oxygens_on_Hf": 0.76}, "Ca": {"effective_coordination_number": 4.63, "oxygen_bond_angstrom": 2.339, "share_of_its_oxygens_on_Si": 0.44, "share_of_its_oxygens_on_Hf": 0.78}}, "Si_O_Si_bridges": 43, "oxygens_on_one_Si": 10, "O_O_bonds": 0}, "structure_from_the_learned_potentials": {"cell_angstrom": [10.5, 10.5, 28.0], "elements": "O Si O Si O O O O O O Si O Si O O O O Si O Si O O O Si O O Si O O O O Si Si Si O O Si O Si O O O O O O O Si Si Si O Si O Si Si O Si O O O O Si O Si Si O O O O O O Si O O Hf O O Hf Hf Hf Hf O Hf O O Hf O Hf Hf Hf Hf O Hf O O O Hf O O Hf Hf O O O O O O O O O O O Hf Hf O O O O O Hf O Hf Hf O Hf Hf O O O Hf O O O O O O O Hf O O O O O O O O Be Be Ca O Be O O O Be O Be O Ca Be O", "tags": "0111001110100100101001000110011000001110001100011101000001111011111110112112122221121222211112211221122221221212112122212112111222211211111212111111111111111111", "positions_angstrom": [[3.092, 1.121, 7.801], [8.736, 9.494, 10.592], [5.249, 5.9, 10.066], [4.716, 9.8, 12.626], [2.183, 6.984, 6.009], [3.866, 6.94, 8.05], [1.732, 2.275, 9.716], [9.716, 8.609, 9.612], [3.982, 2.464, 11.148], [9.058, 6.115, 8.719], [2.092, 9.956, 11.306], [5.565, 9.463, 7.642], [1.804, 0.98, 8.766], [0.009, 6.61, 10.928], [3.583, 2.873, 5.987], [0.832, 9.074, 6.648], [8.791, 2.769, 11.046], [8.568, 6.41, 7.208], [1.942, 10.152, 9.701], [7.041, 9.083, 8.204], [3.903, 4.361, 8.284], [10.005, 7.504, 13.523], [1.005, 6.893, 8.321], [4.42, 4.039, 6.769], [9.868, 6.897, 6.319], [5.769, 8.518, 12.831], [5.492, 1.984, 11.478], [9.535, 0.22, 5.64], [8.294, 2.97, 8.269], [9.492, 0.407, 10.968], [3.529, 9.294, 11.638], [8.001, 0.454, 6.173], [0.483, 0.132, 6.375], [3.167, 1.306, 6.196], [6.786, 10.088, 5.435], [8.024, 4.979, 6.586], [2.527, 5.209, 11.862], [7.34, 7.09, 10.997], [6.49, 4.107, 13.573], [7.524, 7.674, 7.45], [7.779, 2.079, 5.994], [0.487, 0.898, 7.821], [7.269, 9.366, 9.795], [7.969, 3.988, 14.331], [7.997, 10.326, 7.702], [5.934, 3.531, 6.976], [3.774, 6.914, 6.406], [7.768, 3.094, 9.836], [2.357, 2.378, 11.207], [0.99, 8.927, 11.899], [7.532, 3.424, 6.918], [6.441, 5.299, 12.496], [3.947, 5.738, 9.157], [5.308, 9.598, 6.045], [4.627, 8.132, 5.694], [0.841, 7.464, 6.797], [4.285, 0.281, 5.628], [6.421, 2.225, 10.162], [5.567, 0.414, 11.808], [8.275, 9.071, 12.082], [9.25, 1.61, 12.085], [4.343, 5.45, 5.942], [10.216, 7.05, 9.406], [6.605, 5.717, 10.909], [10.329, 2.376, 13.081], [1.748, 6.408, 12.663], [1.776, 3.765, 11.794], [2.811, 5.685, 10.335], [7.411, 4.627, 10.076], [1.712, 0.873, 5.563], [0.512, 7.416, 12.276], [6.023, 2.776, 12.805], [3.776, 2.974, 20.559], [9.366, 2.236, 14.816], [2.635, 4.968, 18.8], [8.976, 8.221, 22.513], [3.571, 9.809, 18.358], [10.273, 2.97, 22.141], [2.362, 8.222, 21.04], [5.025, 2.97, 22.143], [6.497, 9.97, 20.751], [6.635, 1.109, 17.164], [7.373, 9.913, 16.633], [9.026, 6.469, 20.555], [6.556, 8.146, 17.15], [8.976, 1.223, 22.513], [10.273, 6.469, 22.141], [10.274, 9.969, 22.142], [7.61, 1.22, 21.038], [4.006, 6.506, 18.502], [2.557, 8.027, 18.976], [3.845, 2.305, 17.382], [4.276, 9.386, 16.408], [9.025, 9.969, 20.556], [3.727, 8.223, 22.516], [1.35, 4.81, 17.173], [1.399, 5.39, 15.223], [3.727, 4.727, 22.517], [2.361, 4.723, 21.042], [3.404, 5.406, 14.847], [5.655, 6.089, 17.319], [0.918, 4.72, 22.563], [3.727, 1.223, 22.516], [8.977, 4.722, 22.514], [1.248, 6.472, 20.752], [8.009, 2.648, 16.591], [9.027, 2.97, 20.555], [6.17, 8.219, 22.561], [0.186, 3.071, 16.459], [6.498, 2.97, 20.752], [7.662, 4.473, 18.872], [5.024, 9.969, 22.142], [0.953, 0.699, 16.945], [2.936, 6.979, 16.782], [6.169, 1.22, 22.564], [5.571, 4.543, 14.903], [1.248, 2.97, 20.754], [1.248, 9.972, 20.753], [7.611, 4.72, 21.038], [10.302, 1.188, 18.466], [2.36, 1.222, 21.042], [9.204, 6.241, 18.428], [7.907, 7.796, 18.572], [7.61, 8.221, 21.038], [6.782, 4.557, 16.592], [10.364, 4.518, 18.608], [5.037, 0.746, 18.335], [3.776, 9.971, 20.558], [5.024, 6.469, 22.141], [6.497, 6.47, 20.751], [3.777, 6.473, 20.557], [5.151, 1.555, 15.901], [0.436, 6.788, 17.581], [0.919, 8.22, 22.565], [2.755, 1.155, 16.084], [2.535, 1.188, 18.641], [9.316, 2.811, 18.35], [5.663, 3.303, 17.861], [7.526, 1.754, 18.929], [0.919, 1.22, 22.565], [3.686, 4.917, 12.97], [6.169, 4.719, 22.563], [5.077, 8.303, 18.574], [10.012, 0.506, 15.529], [3.214, 4.035, 16.443], [7.015, 8.238, 11.872], [1.626, 7.853, 17.62], [8.597, 9.374, 14.29], [1.622, 9.386, 17.24], [3.71, 8.054, 15.872], [4.264, 7.245, 14.685], [4.148, 10.32, 13.992], [8.322, 1.1, 13.378], [5.676, 7.74, 14.215], [6.86, 7.741, 15.173], [4.082, 0.342, 15.414], [1.98, 0.965, 11.953], [9.684, 5.698, 14.644], [6.629, 3.132, 19.091], [8.454, 5.68, 16.621]]}, "structure_after_r2SCAN": {"cell_angstrom": [10.5, 10.5, 28.0], "elements": "O Si O Si O O O O O O Si O Si O O O O Si O Si O O O Si O O Si O O O O Si Si Si O O Si O Si O O O O O O O Si Si Si O Si O Si Si O Si O O O O Si O Si Si O O O O O O Si O O Hf O O Hf Hf Hf Hf O Hf O O Hf O Hf Hf Hf Hf O Hf O O O Hf O O Hf Hf O O O O O O O O O O O Hf Hf O O O O O Hf O Hf Hf O Hf Hf O O O Hf O O O O O O O Hf O O O O O O O O Be Be Ca O Be O O O Be O Be O Ca Be O", "tags": "0111001110100100101001000110011000001110001100011101000001111011111110112112122221121222211112211221122221221212112122212112111222211211111212111111111111111111", "positions_angstrom": [[3.092, 1.121, 7.801], [8.851, 9.469, 10.467], [5.174, 6.038, 10.151], [4.815, 9.48, 12.377], [2.183, 6.984, 6.009], [3.866, 6.94, 8.05], [1.694, 2.225, 9.761], [9.804, 8.606, 9.478], [4.04, 2.32, 11.006], [9.058, 6.115, 8.719], [2.207, 9.827, 11.206], [5.565, 9.463, 7.642], [1.804, 0.98, 8.766], [0.042, 6.582, 10.888], [3.583, 2.873, 5.987], [0.832, 9.074, 6.648], [8.673, 2.773, 11.029], [8.568, 6.41, 7.208], [1.945, 10.11, 9.636], [7.041, 9.083, 8.204], [3.903, 4.361, 8.284], [10.173, 7.324, 13.496], [1.005, 6.893, 8.321], [4.42, 4.039, 6.769], [9.868, 6.897, 6.319], [5.944, 8.272, 12.524], [5.527, 1.762, 11.294], [9.535, 0.22, 5.64], [8.294, 2.97, 8.269], [9.513, 0.428, 10.756], [3.629, 9.062, 11.344], [8.001, 0.454, 6.173], [0.483, 0.132, 6.375], [3.167, 1.306, 6.196], [6.786, 10.088, 5.435], [8.024, 4.979, 6.586], [2.598, 5.083, 11.771], [7.542, 6.88, 10.834], [6.629, 3.879, 13.356], [7.524, 7.674, 7.45], [7.779, 2.079, 5.994], [0.487, 0.898, 7.821], [7.308, 9.268, 9.805], [8.068, 3.721, 14.162], [7.997, 10.326, 7.702], [5.934, 3.531, 6.976], [3.774, 6.914, 6.406], [7.677, 2.982, 9.768], [2.424, 2.252, 11.205], [1.099, 8.843, 11.867], [7.532, 3.424, 6.918], [6.56, 5.189, 12.419], [3.947, 5.738, 9.157], [5.308, 9.598, 6.045], [4.627, 8.132, 5.694], [0.841, 7.464, 6.797], [4.285, 0.281, 5.628], [6.452, 1.93, 9.968], [5.597, 0.212, 11.678], [8.491, 8.911, 11.924], [9.252, 1.551, 11.928], [4.343, 5.45, 5.942], [10.235, 7.025, 9.376], [6.587, 5.646, 10.828], [10.416, 2.259, 12.847], [1.84, 6.281, 12.583], [1.86, 3.631, 11.83], [2.745, 5.57, 10.24], [7.078, 4.448, 9.905], [1.712, 0.873, 5.563], [0.636, 7.327, 12.217], [6.154, 2.595, 12.537], [4.09, 2.417, 20.181], [9.659, 1.822, 14.633], [2.949, 4.422, 18.456], [9.291, 7.663, 22.135], [3.893, 9.298, 18.016], [10.588, 2.412, 21.763], [2.676, 7.665, 20.662], [5.34, 2.413, 21.765], [6.811, 9.413, 20.373], [6.896, 0.614, 16.806], [7.671, 9.426, 16.31], [9.34, 5.912, 20.178], [6.841, 7.64, 16.805], [9.29, 0.665, 22.135], [10.587, 5.912, 21.763], [10.589, 9.412, 21.764], [7.925, 0.663, 20.66], [4.315, 5.984, 18.142], [2.866, 7.493, 18.598], [4.131, 1.844, 17.123], [4.641, 8.926, 16.101], [9.34, 9.412, 20.178], [4.042, 7.666, 22.139], [1.613, 4.271, 16.852], [1.644, 4.883, 14.941], [4.041, 4.169, 22.139], [2.675, 4.166, 20.664], [3.69, 5.032, 14.644], [5.984, 5.599, 17.001], [1.232, 4.163, 22.186], [4.041, 0.666, 22.138], [9.291, 4.164, 22.136], [1.562, 5.915, 20.374], [8.302, 2.155, 16.255], [9.341, 2.413, 20.177], [6.484, 7.662, 22.183], [0.49, 2.546, 16.203], [6.813, 2.412, 20.374], [7.959, 3.919, 18.495], [5.339, 9.412, 21.764], [1.256, 0.162, 16.626], [3.275, 6.503, 16.395], [6.483, 0.662, 22.186], [5.697, 4.152, 14.697], [1.562, 2.413, 20.376], [1.562, 9.415, 20.375], [7.926, 4.163, 20.66], [10.591, 0.65, 18.131], [2.674, 0.664, 20.664], [9.542, 5.763, 18.074], [8.213, 7.293, 18.225], [7.925, 7.663, 20.66], [7.121, 4.073, 16.251], [10.641, 4.018, 18.303], [5.333, 0.255, 18.014], [4.09, 9.414, 20.18], [5.338, 5.912, 21.764], [6.811, 5.912, 20.373], [4.091, 5.916, 20.179], [5.413, 1.087, 15.573], [0.771, 6.287, 17.25], [1.233, 7.663, 22.187], [3.042, 0.686, 15.838], [2.82, 0.645, 18.348], [9.625, 2.285, 18.038], [5.971, 2.786, 17.513], [7.829, 1.218, 18.557], [1.233, 0.662, 22.187], [3.869, 4.773, 12.717], [6.483, 4.162, 22.185], [5.38, 7.776, 18.239], [10.341, 0.061, 15.164], [3.469, 3.532, 16.15], [7.202, 8.13, 11.553], [1.96, 7.331, 17.239], [8.761, 9.015, 14.134], [1.943, 8.852, 16.843], [4.016, 7.655, 15.505], [4.556, 6.862, 14.337], [4.175, 9.85, 13.758], [8.448, 0.893, 13.226], [5.946, 7.322, 13.825], [7.12, 7.296, 14.813], [4.334, -0.088, 15.141], [2.154, 0.804, 11.929], [9.968, 5.299, 14.238], [6.95, 2.591, 18.724], [8.786, 5.216, 16.288]]}, "run_times": ["melt and quench of 2 cells with the learned potential PET-MAD, 64 runs (160 atoms): 3,147 to 11,234 s each on 4 vCPUs (AMD EPYC, Intel Xeon).", "r²SCAN relaxation, 128 runs (160 atoms): 100 to 1,109 s each on 16 vCPUs (AMD EPYC, Intel Xeon).", "HSE06 single point, 4 runs (160 atoms): 388 to 697 s each on 16 vCPUs (AMD EPYC, Intel Xeon)."]}